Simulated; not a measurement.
{"formula": "Ba4Pd2Bi5", "space_group": "P2/m", "property": "plasma frequency and Fermi velocity", "method": {"name": "r²SCAN+rVV10", "program": "The DFT code and BoltzTraP2 26.3.1", "known_error": "In our tests on 28 metals, its plasma frequencies missed the measured ones by 13% in the median and were mostly too high, most of all in the magnets Fe and FeSn, at 1.7 and 2.6 times the measured."}, "notes": ["BoltzTraP2 interpolated the bands from 1110 irreducible k-points. The sums over the Fermi surface are at 300 K, without spin–orbit coupling. The plasma frequency is Drude's, unscreened. All electrons are taken to have one mean free path λ, which isn't calculated. Correlations that make electrons heavier are left out."], "values": {"plasma_frequency_eV": 2.79, "rms_fermi_velocity_1e5_m_per_s": 5.04, "resistivity_times_mean_free_path_1e-16_ohm_m2": 35.6, "lowest_plasma_frequency_eV": 1.85, "highest_plasma_frequency_eV": 3.46, "resistivity_times_mean_free_path_along_best_axis_1e-16_ohm_m2": 24.7, "resistivity_times_mean_free_path_along_worst_axis_1e-16_ohm_m2": 70.0}, "structure": {"cell": {"a": 7.986, "b": 4.998, "c": 9.488, "beta": 91.08}, "sites": [["Ba", "2m", 0.2531, 0, 0.6049], ["Ba", "2m", 0.2794, 0, 0.1349], ["Pd", "2n", 0.4252, 0.5, 0.37], ["Bi", "1b", 0, 0.5, 0], ["Bi", "2n", 0.0839, 0.5, 0.3483], ["Bi", "2n", 0.3796, 0.5, 0.8667]], "relaxed_in": "r²SCAN+rVV10", "starting_structure": "a calculated one from the Alexandria database"}, "ground_state": {"method": "r²SCAN+rVV10", "program": "dft", "energy_above_hull_meV_per_atom": 87, "magnetic_order": "none"}, "notes_on_the_results": {"notes": ["The plasma frequency is 3.46 eV at 15° from [10−1], 2.83 at 24° from the normal to the bc plane and 1.85 along b, with a root mean square of 2.79. On their own k-mesh, these sums have 0.40 states per eV and atom at the Fermi level.", "The resistivity times λ is 24.7 × 10⁻¹⁶ Ω m² at 5° from c, 33.9 at 5° from the normal to the bc plane and 70.0 along b, with a harmonic mean of 35.6."]}, "run_times": {"this_property": ["r²SCAN+rVV10 single point with band energies, 7 runs (11 atoms, 120 k-points): from 21 s to 48 s (both of those: bands at 320 k-points) on 16 vCPUs, summing to 4.0 min.", "BoltzTraP2, band interpolation and Boltzmann transport, 4 runs (11 atoms): from 3 s (5 bands, 63 irreducible k-points) to 6 s (6 bands, 1,110 irreducible k-points) on 4 vCPUs (AMD EPYC), summing to 15 s.", "Together these used 65 vCPU-minutes."]}}